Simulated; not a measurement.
{"formula": "CsKCeF6", "space_group": "P-31c", "property": "refractive index and optical absorption", "method": {"name": "r²SCAN by independent particles, moved to HSE06's gap, without excitons, local fields, phonons or spin–orbit coupling", "program": "dft", "known_error": "In our tests on 54 crystals with direct gaps over 1.2 eV, it missed the refractive index measured below the gap by 3% on average, while Abbe numbers were about a quarter too high, and absorption near the edge was often only half the measured."}, "notes": ["r²SCAN misplaces the f levels of Ce, so the transitions from or to them are unreliable.", "The onsets share the error of HSE06's gap. In our three tests on gaps that end in an empty f level, HSE06 without spin–orbit coupling lay 0 to 1.1 eV above the measured optical gap.", "The remaining notes are on the crystal's structure and ground state.", "The gap of a halide in r²SCAN is typically 25 to 35% too narrow, by our tests."], "caution": "Some of these results are doubtful; see the notes after them.", "structure": {"cell": {"a": 6.671, "c": 11.44}, "sites": [["Cs", "2b", 0, 0, 0], ["K", "2c", "1/3", "2/3", 0.25], ["Ce", "2d", "2/3", "1/3", 0.25], ["F", "12i", 0.053, 0.4011, 0.6475]], "relaxed_in": "r²SCAN", "starting_structure": "a calculated one from the Alexandria database"}, "values": {"refractive_index_at_long_wavelengths": 1.42, "electronic_permittivity": 2.01, "refractive_index_at_589_nm": 1.43, "refractive_index_at_589_nm_by_polarisation": {"across c": 1.44, "along c": 1.41}, "birefringence_at_long_wavelengths": 0.021, "birefringence_at_589_nm": 0.023, "abbe_number": 51, "onset_of_direct_absorption_at_1_per_μm_eV": 5.79, "onset_above_band_gap_eV": 0.26, "onset_of_direct_absorption_at_10_per_μm_eV": 6.03, "direct_absorption_at_589_nm_per_μm": 0, "efficiency_of_an_ideal_solar_cell_0.5_μm_thick_by_direct_absorption_percent": 0.0}, "ground_state": {"method": "r²SCAN", "program": "dft", "energy_above_hull_meV_per_atom": 56, "magnetic_order": "none"}, "notes_on_the_results": {"notes": ["Every transition is moved up by 1.95 eV, which makes the least direct gap 5.53 eV, as in HSE06. That is also its band gap.", "The transition across r²SCAN's least direct gap, at Γ, is forbidden or nearly so: its Kane energy 2|p|²/m is under 0.01 eV. No transition at that point up to 3.0 eV higher has a mean Kane energy of 1 eV.", "The polarisations' onsets lie close together: their spread, from where one reaches 1 per μm to where all do, is 0.04 eV.", "Up to 13 eV, the mean ε₂, smoothed by 0.1 eV, has 5 peaks, of which the lowest in energy and the most prominent are 1.3 at 6.1 eV, 2.5 at 7.1 eV, 2.3 at 8.1 eV and 2.7 at 11.9 eV.", "Spin–orbit coupling, which is left out, narrows the least direct gap by 0.22 eV, and may move the onsets by as much."]}, "run_times": {"this_property": ["HSE06 single point with band energies (18 atoms, 18 k-points, bands at 2 k-points): 39 s on 16 vCPUs (AMD EPYC).", "r²SCAN single point with independent-particle optics (18 atoms, 48 k-points, 177 bands, k·p interpolation between the k-points): 53 s on 4 vCPUs (AMD EPYC).", "r²SCAN single point with independent-particle optics (18 atoms, 48 k-points, 1 k-point for the optics, 65 empty bands): 26 s on 4 vCPUs (AMD EPYC).", "Together these used 16 vCPU-minutes."]}}